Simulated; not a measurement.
{"formula": "C7H10OS4Si", "space_group": "P-1", "property": "electric field gradients and quadrupole couplings", "method": {"name": "r²SCAN+rVV10", "program": "dft", "known_error": "In our tests on 74 crystals, 83 quadrupole couplings of various elements lay typically 10% from the measured ones, and within 25% four times in five, though small ones can be far off."}, "notes": ["The gradients are for atoms at rest. Vzz is the tensor's principal value of largest size. A coupling is the size of eQVzz/h, for the isotope's tabulated quadrupole moment Q (Stone, IAEA, INDC(NDS)-0833, 2021). A site's number counts its element's sites in the structure's order.", "Our tests had no ²H. Where water or a CH₃, NH₃ or NH₄ group turns, a measured coupling is an average, and can be far smaller.", "The remaining notes are on the crystal's structure and ground state.", "In a crystal of molecules, the gap in r²SCAN+rVV10 was typically 35 to 45% narrower than by G₀W₀ in our tests."], "caution": "Some of these results are doubtful; see the notes after them.", "structure": {"cell": {"a": 6.021, "b": 8.48, "c": 11.602, "alpha": 68.16, "beta": 84.82, "gamma": 83.82}, "sites": [["H", "2i", 0.0533, 0.4386, 0.432], ["H", "2i", 0.0622, 0.3668, 0.1587], ["H", "2i", 0.0864, 0.0883, 0.3981], ["H", "2i", 0.2596, 0.7569, 0.7488], ["H", "2i", 0.3123, 0.3941, 0.5006], ["H", "2i", 0.2678, 0.7166, 0.6087], ["H", "2i", 0.3353, 0.3227, 0.1059], ["H", "2i", 0.3129, 0.0374, 0.4954], ["H", "2i", 0.2985, 0.5449, 0.7535], ["H", "2i", 0.3462, 0.0061, 0.3519], ["Si", "2i", 0.352, 0.3116, 0.317], ["C", "2i", 0.0732, 0.7268, 0.1285], ["C", "2i", 0.0886, 0.7526, 0.2362], ["C", "2i", 0.2336, 0.4435, 0.411], ["C", "2i", 0.2362, 0.3922, 0.1584], ["C", "2i", 0.2674, 0.0901, 0.3987], ["C", "2i", 0.2892, 0.0737, 0.8565], ["C", "2i", 0.339, 0.6759, 0.6997], ["O", "2i", 0.4616, 0.9829, 0.8735], ["S", "2i", 0.1284, 0.1197, 0.7252], ["S", "2i", 0.1637, 0.1797, 0.9552], ["S", "2i", 0.2702, 0.6142, 0.0613], ["S", "2i", 0.2977, 0.6667, 0.3425]], "relaxed_in": "r²SCAN+rVV10", "starting_structure": "a measured one from the Crystallography Open Database"}, "values": {"sites": {"H1": {"Vzz_1e21_V_per_m2": 2.78, "asymmetry": 0.05, "isotope": "2H", "quadrupole_coupling_size_MHz": 0.192, "highest_NQR_line_MHz": 0.146}, "H2": {"Vzz_1e21_V_per_m2": 2.78, "asymmetry": 0.06, "isotope": "2H", "quadrupole_coupling_size_MHz": 0.192, "highest_NQR_line_MHz": 0.147}, "H3": {"Vzz_1e21_V_per_m2": 2.86, "asymmetry": 0.02, "isotope": "2H", "quadrupole_coupling_size_MHz": 0.198, "highest_NQR_line_MHz": 0.149}, "H4": {"Vzz_1e21_V_per_m2": 2.85, "asymmetry": 0.02, "isotope": "2H", "quadrupole_coupling_size_MHz": 0.197, "highest_NQR_line_MHz": 0.149}, "H5": {"Vzz_1e21_V_per_m2": 2.73, "asymmetry": 0.06, "isotope": "2H", "quadrupole_coupling_size_MHz": 0.189, "highest_NQR_line_MHz": 0.144}, "H6": {"Vzz_1e21_V_per_m2": 2.82, "asymmetry": 0.03, "isotope": "2H", "quadrupole_coupling_size_MHz": 0.195, "highest_NQR_line_MHz": 0.147}, "H7": {"Vzz_1e21_V_per_m2": 2.69, "asymmetry": 0.06, "isotope": "2H", "quadrupole_coupling_size_MHz": 0.186, "highest_NQR_line_MHz": 0.142}, "H8": {"Vzz_1e21_V_per_m2": 2.89, "asymmetry": 0.03, "isotope": "2H", "quadrupole_coupling_size_MHz": 0.2, "highest_NQR_line_MHz": 0.151}, "H9": {"Vzz_1e21_V_per_m2": 2.82, "asymmetry": 0.03, "isotope": "2H", "quadrupole_coupling_size_MHz": 0.195, "highest_NQR_line_MHz": 0.148}, "H10": {"Vzz_1e21_V_per_m2": 2.83, "asymmetry": 0.04, "isotope": "2H", "quadrupole_coupling_size_MHz": 0.195, "highest_NQR_line_MHz": 0.148}, "Si": {"Vzz_1e21_V_per_m2": -1.52, "asymmetry": 0.38}, "C1": {"Vzz_1e21_V_per_m2": 1.27, "asymmetry": 0.84}, "C2": {"Vzz_1e21_V_per_m2": 1.58, "asymmetry": 0.46}, "C3": {"Vzz_1e21_V_per_m2": 3.29, "asymmetry": 0.6}, "C4": {"Vzz_1e21_V_per_m2": 3.3, "asymmetry": 0.45}, "C5": {"Vzz_1e21_V_per_m2": -0.95, "asymmetry": 0.03}, "C6": {"Vzz_1e21_V_per_m2": -2.34, "asymmetry": 0.85}, "C7": {"Vzz_1e21_V_per_m2": -1.05, "asymmetry": 0.1}, "O": {"Vzz_1e21_V_per_m2": -12.4, "asymmetry": 0.26, "Vzz_axis": "at 90° to its shortest bond (to C)", "isotope": "17O", "quadrupole_coupling_size_MHz": 7.68, "highest_NQR_line_MHz": 2.27}, "S1": {"Vzz_1e21_V_per_m2": 17.2, "asymmetry": 0.85, "isotope": "33S", "quadrupole_coupling_size_MHz": 28.9, "highest_NQR_line_MHz": 16.1}, "S2": {"Vzz_1e21_V_per_m2": 17.7, "asymmetry": 0.82, "isotope": "33S", "quadrupole_coupling_size_MHz": 29.7, "highest_NQR_line_MHz": 16.4}, "S3": {"Vzz_1e21_V_per_m2": -27.6, "asymmetry": 0.65, "isotope": "33S", "quadrupole_coupling_size_MHz": 46.3, "highest_NQR_line_MHz": 24.7}, "S4": {"Vzz_1e21_V_per_m2": -27.5, "asymmetry": 0.64, "isotope": "33S", "quadrupole_coupling_size_MHz": 46.1, "highest_NQR_line_MHz": 24.6}}}, "ground_state": {"method": "r²SCAN+rVV10", "program": "dft", "energy_above_hull_meV_per_atom": 269, "magnetic_order": "none"}, "notes_on_the_results": {"notes": ["By Löwdin's projections, O's p orbital along the axis of Vzz holds 1.76 electrons, and the two across it 1.48 each on average. These counts move charge from anions to cations, so they compare only between sites with like neighbours, and to about 0.03 electron. In our tests such counts followed large changes of a gradient, but not always those of about 10%.", "Where the asymmetry is near 1, Vzz's sign and axis say little.", "The remaining notes are on the crystal's structure and ground state.", "Its volume ends 6% smaller than in the measured structure from which it began. The calculation leaves out thermal and zero-point expansion."]}, "run_times": {"this_property": ["r²SCAN+rVV10 single point with electric field gradients (46 atoms, 72 k-points): 20 s on 16 vCPUs (Intel Xeon).", "r²SCAN+rVV10 single point (46 atoms, 72 k-points): 37 s on 16 vCPUs (Intel Xeon).", "Together these used 15 vCPU-minutes."]}}